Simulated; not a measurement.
{"formula": "RbKCuF4", "space_group": "Cmcm", "property": "relaxed structure and formation energy", "method": {"name": "r²SCAN+U (U = 3 eV on Cu)", "program": "dft", "known_error": "On oxides, oxysalts and halides of mono- and divalent Cu in our tests, each left out of the fit of its elements' energies, it missed measured formation enthalpies by 0.02 eV per atom on average. Its competing phases and elements may have used any of our builds. Put on one zero, their energies agreed within 0.13 meV per atom in nine of ten, but about one magnetic run in fifty ended in another state."}, "notes": ["A learned potential took the relaxation's first steps, and DFT finished it. No distortion of lower symmetry was looked for, except any that an order of spins or orbitals brings, so the crystal may be unstable against one.", "The hull is built from a list of measured and predicted phases of these elements, in the same method. Most of those were relaxed by a learned potential and then loosely by DFT, which in a few left the potential's cell as it was.", "The energies of the metals with a U, and of O₂, F₂ and Cl₂, each have a shift that is fitted to measured formation enthalpies.", "A label such as F1 counts that element's sites, in the structure's order.", "The formation energy is relative to bcc Rb, bcc K, Cu's fitted energy and F₂'s fitted energy.", "Our list of phases has no other structure of this formula, so none was compared.", "In our tests on five chlorides and bromides, the gap in r²SCAN with a U was up to 1.5 eV too narrow. We have tested no fluoride, whose gap may be several eV too narrow.", "r²SCAN+U can choose the wrong magnetic order, or give one to a crystal that really has none."], "caution": "Some of these results are doubtful; see the notes after them.", "structure": {"cell": {"a": 5.905, "b": 12.952, "c": 5.907}, "sites": [["Rb", "4c", 0, 0.104, 0.25], ["K", "4c", 0, 0.3867, 0.25], ["Cu", "4c", 0, 0.7474, 0.25], ["F", "4c", 0, 0.5994, 0.25], ["F", "4c", 0, 0.894, 0.25], ["F", "8d", 0.25, 0.25, 0]], "relaxed_in": "r²SCAN+U (U = 3 eV on Cu)", "before_relaxation": {"source": "a calculated one from the Alexandria database", "space_group": "Cmcm", "cell": {"a": 5.906, "b": 13.353, "c": 5.908}, "sites": [["Rb", "4c", 0, 0.1027, 0.25], ["K", "4c", 0, 0.3896, 0.25], ["Cu", "4c", 0, 0.7481, 0.25], ["F", "4c", 0, 0.598, 0.25], ["F", "4c", 0, 0.8964, 0.25], ["F", "8d", 0.25, 0.25, 0]]}}, "values": {"formation_energy_eV_per_atom": -2.561, "energy_above_hull_meV_per_atom": 16, "band_gap_eV": 2.22, "gap_is_direct": true, "least_direct_gap_eV": 2.22, "density_g_per_cm3": 3.88, "volume_Å3_per_atom": 16.13, "magnetic_order": "antiferromagnetic", "kind_of_order_is_decided_in_this_method": true, "net_moment_μB_per_formula_unit": 0.0, "dimensions_of_bonding": 3, "is_polar": false, "nearest_neighbours_Å": {"Cu–F": 1.9, "Rb–F": 2.72, "K–F": 2.74}, "neighbours": {"Rb": "9 F (1 at 2.72, 4 at 2.82 and 4 at 2.95 Å)", "K": "9 F at 2.74 to 2.96 Å", "Cu": "6 F (1 at 1.90, 1 at 1.92 and 4 at 2.09 Å) [CuF₆ octahedron]", "F1": "1 Cu at 1.92 Å, 3 K (1 at 2.75 and 2 at 2.96 Å) and 2 Rb at 2.95 Å", "F2": "1 Cu at 1.90 Å, 3 Rb (1 at 2.72 and 2 at 2.95 Å) and 2 K at 2.95 Å", "F3": "2 Cu at 2.09 Å (180° apart), 2 K at 2.74 Å and 2 Rb at 2.82 Å"}, "shortest_distances_of_other_pairs_Å": {"K–Cu": 3.43, "Rb–Cu": 3.49, "Rb–K": 3.66, "Rb–Rb": 4.0}, "lowest_mixture_of_other_formulas": [{"formula": "K2CuF4", "space_group": "Cmce", "share_of_atoms": 0.5, "formation_energy_eV_per_atom": -2.583, "structure_is_from": "the Materials Project"}, {"formula": "Rb2CuF4", "space_group": "Cmce", "share_of_atoms": 0.5, "formation_energy_eV_per_atom": -2.571, "structure_is_by_analogy": true}], "energy_above_that_mixture_meV_per_atom": 16}, "notes_on_the_results": {"notes": ["Through its 6 F, Cu shares corners with 4 Cu (Cu–F–Cu 180°). That count leaves out Rb and K.", "Occupations of the d shells' natural orbitals, out of 1 for each spin, with U = 3 eV on Cu: Cu, majority 1.00 × 3, 0.99 × 2 and minority 1.00 × 3, 0.99, 0.20.", "The electrons with a U may settle in several states, and this is the lowest that a search found in this cell.", "The band gap is direct, at the zone-boundary point k = (0, 1, 0). The valence bands are as high at Γ, to within 0.01 eV. Here k is in the reciprocal axes of the conventional cell."]}, "run_times": {"relaxation_and_ground_state": ["The learned potential PET-MAD, first guess at the structure, which DFT may not use (14 atoms): 9 s on 4 vCPUs (AMD EPYC).", "r²SCAN+U single point, 10 runs: from 9 s (14 atoms, 48 k-points, light settings) to 31 s (28 atoms, 24 k-points, spin-polarised, light settings) on 4 vCPUs (Intel Xeon), summing to 3.6 min.", "r²SCAN+U single point, 7 runs (spin-polarised): from 8 s (28 atoms, 24 k-points, light settings) to 22 s (14 atoms, 200 k-points) on 16 vCPUs, summing to 90 s.", "r²SCAN+U search for the lowest filling of the orbitals, 2 runs (14 atoms, 3×3×3 k-mesh, spin-polarised, light settings): 17 to 91 s each on 4 vCPUs (Intel Xeon).", "r²SCAN+U relaxation (14 atoms, 48 k-points, spin-polarised, 6 steps): 10 s on 16 vCPUs (AMD EPYC).", "r²SCAN+U single point with band energies, 2 runs (14 atoms, 200 k-points, spin-polarised): 18 s (bands at 76 k-points) and 21 s (bands at 8 k-points) on 16 vCPUs.", "Together these used 59 vCPU-minutes."]}}